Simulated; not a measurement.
{"formula": "Hg4CdF12", "space_group": "I4/mmm", "property": "optical response and colour of a metal", "method": {"name": "r²SCAN", "program": "dft", "known_error": "In our tests on 21 metals, its reflectance near 633 nm missed the measured one by 4 percentage points in the median, but by 19 to 28 in copper, TiN and AuAl₂, and in an earlier test by 38 in VN."}, "notes": ["The spectrum is that of independent particles, without local fields or spin–orbit coupling. The free electrons' damping isn't calculated, but taken as 0.1 eV. The transitions between bands are smeared by 0.1 eV, and their lifetimes, which would smooth peaks and dips, are left out.", "A reflectance is a flat surface's at normal incidence, and the colour is that of its mirror reflection in daylight. They and ε are means over polarisations. The film is free-standing and has that mean ε, and the sunlight is AM1.5G. The sphere is far smaller than the wavelength, and a value for a range is a mean over photon energy. The dip is the lowest clear local minimum from 390 to 750 nm, and its place is only rough.", "The lowest plasmon is taken as the first energy at which ε₁ rises through zero with an ε₂ under 2, or under 5 if that zero is sharp. The strongest peak of energy loss can lie far higher."], "caution": "The crystal's structure or ground state is in some doubt; see the notes after the results.", "structure": {"cell": {"a": 8.596, "c": 8.166}, "sites": [["Hg", "8f", 0.25, 0.25, 0.25], ["Cd", "2a", 0, 0, 0], ["F", "8h", 0.3005, 0.3005, 0], ["F", "16n", 0, 0.2224, 0.1706]], "relaxed_in": "r²SCAN", "starting_structure": "a calculated one from the Alexandria database"}, "values": {"unscreened_plasma_energy_of_free_electrons_eV": 2.33, "least_unscreened_plasma_energy_over_polarisations_eV": 1.76, "polarisation_of_plasmon_and_onset": "along c", "lowest_plasmon_eV": 1.8, "interband_onset_eV": null, "width_of_clear_window_above_plasmon_eV": 0.32, "reflectance_percent": {"450 nm": 4, "550 nm": 8, "633 nm": 4, "650 nm": 4}, "permittivity_at_633_nm": {"ε1": 1.7, "ε2": 0.64}, "dip_in_reflectance": {"wavelength_nm": 650, "reflectance_percent": 4}, "interband_ε2": {"0.5 eV": 4.4, "0.75 eV": 3.6, "1 eV": 1.2, "1.25 eV": 0.45, "1.5 eV": 0.14, "2 eV": 0.68, "3 eV": 0.34, "5 eV": 1.8}, "colour_CIELAB": {"L*": 32, "a*": -17, "b*": 11, "C*": 20}, "sunlight_absorbed_by_an_opaque_piece_percent": 69, "daylight_through_a_10_nm_film_percent": 86, "width_of_hyperbolic_range_eV": 0.3, "absorption_of_a_small_sphere_in_water_um2_per_um3": {"400 to 700 nm": 9.7, "700 to 1350 nm": 26}, "mean_interband_ε2_from_800_to_2500_nm": 1.8}, "ground_state": {"method": "r²SCAN", "program": "dft", "energy_above_hull_meV_per_atom": 64, "magnetic_order": "none"}, "notes_on_the_results": {"notes": ["The free electrons' plasma energy is 2.33 eV (1.8 across c and 3.2 along c). The plasmon is given for light polarised along c, where the crystal conducts best. With the transitions between bands, the lowest plasmon lies at 1.80 eV, where that polarisation's ε₁ rises through zero and ε₂, with the free electrons' part, is 0.35. By axis, the lowest plasmons are: 1.39 eV across c and 1.80 eV along c.", "Up to 8 eV, the mean ε₂ of the transitions between bands has local peaks of 1.7 at 2.4 eV and 2.2 at 5.4 eV. For light polarised along c, the ε₂ of the transitions between bands is already over 1 at 0.3 eV, the lowest energy that is looked at, so no onset is given. But it falls under 1 higher up. Counting only energies below 5 eV, it stays there longest from 2.92 eV, and that stretch ends at 4.57 eV. It stays under 1 from the plasmon up to 2.13 eV, which is a clear window of 0.32 eV.", "At 633 nm, depending on the polarisation, it reflects 4% across c and 2% along c, a contrast of 2 points.", "Between 0.5 and 5 eV, a small sphere of it in water absorbs with its most prominent peak at 1.34 eV, where its cross-section for each volume is 67 μm² per μm³ and ε is −3.4 + 0.74i for the polarisation that absorbs most. The sphere's plasmon needs ε₁ near −3.5 and a small ε₂.", "From 1.44 eV to 1.74 eV the crystal is hyperbolic: ε₁ is negative for one polarisation and positive for another, and in both larger in size than ε₂. The loss matters least at 1.55 eV, where ε is 0.83 + 0.23i across c and −1.6 + 0.44i along c. Its lower end is set by the positive ε₁, and just beyond it ε is 0.21 + 0.23i across c. Its upper end is set by the negative ε₁, and just beyond it ε is −0.31 + 0.34i along c.", "The remaining notes are on the crystal's structure and ground state.", "The ground state's Fermi level lies about 0.6 eV below a gap of about 1.6 eV, with 2 holes between them for every 17 atoms.", "By the formula's charges, there are holes on its Hg or its anions, which r²SCAN may spread too far. So the real crystal may have moments or a gap, as most other salts with such holes do in our calculations."]}, "run_times": {"this_property": ["r²SCAN single point with independent-particle optics (17 atoms, 192 k-points, 182 bands, k·p interpolation between the k-points): 2.5 min on 4 vCPUs (Intel Xeon)."]}}